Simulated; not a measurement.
{"step": "SiIOH* → OH* + SiI*", "face": "CsCl-type RuSi(110)", "about": "Part of a network of reactions for the thermal atomic layer deposition of RuSi on itself. The slab was cut from the crystal at rev-vdW-DF2's lattice (a = 2.931 Å), and is 6.3 Å thick, with its lowest 50% of atoms held and Ru and Si outermost. In rev-vdW-DF2 it had the lowest surface energy of 8 endings of 5 low-index faces that aren't polar, each in its smallest cell, at chemical potentials midway between those of the film's equilibria with its two neighbouring solids. In rev-vdW-DF2's tests of this slab with Cl, CO and an adatom, a finer k-mesh than the energies' moved an energy of adsorption by up to 0.03 eV (1.5%), a wider cell (where the site was the same) by 0.02 eV (1.1%), and more held layers by 0.04 eV (2.2%), where the percentages are of those energies' mean size. The film is taken to be this form of the crystal, though it may grow in another, or be amorphous.", "method": "Plane-wave PAW DFT in our DFT code. rev-vdW-DF2 made the structures and vibrations, from starts that learned potentials proposed, and r²SCAN+rVV10, optB88-vdW and RPBE are single points on those structures. optB88-vdW is close kin to rev-vdW-DF2, so their agreement shows little, and RPBE has no dispersion, so it binds large fragments too weakly. A star marks what is adsorbed. Each fragment is alone in its cell on a clean face, where a film that grows is crowded and rough. Energies are electronic, with no zero-point energy unless they say so. The slab is Ru32Si32, with its lowest 32 atoms held, in a cell of 0.97 nm² by 22.5 Å, with a dipole correction. Its k-mesh is 2×2 shifted for structures and 3×3 for energies, which are extrapolated from a Gaussian smearing of 0.2 eV. Each energy had a search for lower electronic states. rev-vdW-DF2's also tested for a magnet, and the other methods have spin only where it found one. Wavenumbers are with the slab held still, so by the reduced mass the stretch of a bond to one of its atoms is too low, by up to about half where that atom is much the lighter. Reactants and products are each at their lowest found, and apart, from runs that aren't among those timed here. Atoms count as bonded within 1.22 times the sum of their covalent radii plus 0.1 Å, and hollows of different stacking aren't told apart.", "search": "The learned potential PET-MAD began 18 scans and 40 guesses with the bonds half made, and refined the lowest, which it also tried at 24 other places. Another learned potential climbed from 32 copies of the lowest tops. DFT tried 2 of the lowest paths, and a lower one may exist. Moves between sites and conformers are taken to be faster than the step. One calculator jumped between all these structures, which is the likely cause of any warning on its trajectory's energy.", "known_errors": ["Against 15 barriers of small molecules on Ru, Rh, Ir and NiAl, derived from measurements (three are those of functionals that match molecular beams, one of them RPBE), the mean absolute error was 0.41 eV (46% of the mean size) in rev-vdW-DF2, 0.50 (55%) in r²SCAN+rVV10, 0.35 (39%) in optB88-vdW and 0.16 (18%) in RPBE. On average rev-vdW-DF2 put the 7 from the gas 0.56 eV (77%) too low, the 5 splittings on the surface 0.29 eV (31%) too low and the 3 recombinations 0.28 eV (22%) too high. In rev-vdW-DF2, 29 differences between them of over 0.2 eV (0.87 on average) were 58% off, and 86% had the right sign. So rev-vdW-DF2 missed our pass mark (0.2 eV and 25%, with differences under 50% off and 85% right in sign). RPBE met it. Trends between faces are barely tested. No measured case had a halogen, a precursor or a large ligand, or was on Mo or a silicide.", "A random 162 steps were searched again on PET-MAD alone, about three times as hard and from another seed. In rev-vdW-DF2 its top was over 0.1 eV lower (about 14% of a typical barrier) in 24, and that much higher in 11. Only 10 of the lower ones were converged saddles that lead to the products, and those were at most 0.5 eV lower.", "As a test of the program alone, VASP made r²SCAN+rVV10 single points on the same structures for 1099 steps of smaller fragments without spin. Its barriers differed from our DFT code's by a mean 0.004 eV (0.6% of their mean size), and by at most 0.03."], "outcome": "The top is a saddle that was converged on DFT's forces, with a negative curvature along its mode. DFT relaxations from its two sides gave the structures before and after it. Those could stop at 0.05 eV/Å, so either may be a shelf and no true minimum.", "top_above_the_reactants_eV": {"rev-vdW-DF2": 0.95, "r²SCAN+rVV10": 0.97, "optB88-vdW": 0.93, "RPBE": 0.97, "range": "0.04 eV, 4% of their mean size (0.04 eV without RPBE)"}, "reaction_energy_eV": {"rev-vdW-DF2": 0.73, "r²SCAN+rVV10": 0.79, "optB88-vdW": 0.64, "RPBE": 0.61, "range": "0.18 eV, 26% of their mean size (0.15 eV without RPBE)", "signs": "agree"}, "rates": {"about": "By transition-state theory, at kT/h over the highest in free energy of the top and the two sides, with no tunnelling, diffusion or count of equivalent paths. Where two fragments meet, a constant is per site, and is to be multiplied by both coverages. The adsorbate's atoms vibrate harmonically on a rigid slab, with imaginary modes and those under 50 cm⁻¹ raised to that, which understates the entropy of what is loosely bound.", "°C": [200, 300, 400], "forward": {"rev-vdW-DF2_zero_point_change_to_the_top_eV": -0.01, "rev-vdW-DF2_prefactor_over_the_top_at_300_°C_per_s": "8.4e+11", "log10_rate_constant_per_s": {"rev-vdW-DF2": [1.9, 3.6, 4.9], "r²SCAN+rVV10": [1.7, 3.5, 4.7], "optB88-vdW": [2.1, 3.8, 5.0], "RPBE": [1.7, 3.5, 4.7], "range": [0.4, 0.3, 0.3], "range_without_RPBE": [0.4, 0.3, 0.3]}}, "backward": {"rev-vdW-DF2_zero_point_change_to_the_top_eV": 0.0, "rev-vdW-DF2_prefactor_over_the_top_at_300_°C_per_s": "7.4e+11", "log10_rate_constant_per_s": {"rev-vdW-DF2": [9.5, 9.9, 10.2], "r²SCAN+rVV10": [9.9, 10.3, 10.5], "optB88-vdW": [8.7, 9.2, 9.6], "RPBE": [8.1, 8.7, 9.2], "range": [1.8, 1.6, 1.3], "range_without_RPBE": [1.2, 1.1, 0.9]}}}, "in_rev-vdW-DF2": {"apart": {"SiIOH*": "Si to 2 Ru and 2 Si", "OH*": "O to 1 Si", "SiI*": "Si to 2 Ru and 2 Si"}, "along_the_path": {"before": {"eV_against_the_top_on_the_structures_mesh": -0.98, "parting_O1–Si3_Å": 1.66, "bonded": "Si to 2 Ru and 2 Si"}, "top": {"eV_against_the_top_on_the_structures_mesh": 0.0, "parting_O1–Si3_Å": 3.24, "bonded": "O to 1 Si; Si to 2 Ru and 2 Si"}, "after": {"eV_against_the_top_on_the_structures_mesh": 0.0, "parting_O1–Si3_Å": 3.25, "bonded": "O to 1 Si; Si to 2 Ru and 2 Si"}}, "at_the_top": {"bonds_to_the_slab_Å": {"O1–Si(s)": [1.73], "Si3–Ru(s)": [2.32, 2.33], "Si3–Si(s)": [2.53, 2.87]}, "own_bonds_Å": {"O1–H2": 0.98, "Si3–I4": 2.46}, "bader_charge_e": -0.44, "bader_charges_e": {"O1": -1.33, "H2": 0.56, "Si3": 0.76, "I4": -0.43}, "work_function_eV": {"clean": 5.14, "with_it": 4.92}, "d_band_centre_of_the_bonded_atoms_when_clean_eV": -1.33, "largest_move_of_a_slab_atom_Å": 0.37, "wavenumbers_cm-1": "17 25 91 107 158 171 246 457 491 544 779 3589", "structure_Å": "O1 0.00 0.00 1.88; H2 0.80 0.28 2.37; Si3 2.35 -2.23 1.69; I4 2.71 -2.46 4.11; Si(s) 0.26 -0.78 0.36; Si(s) 3.84 -3.27 -0.06; Ru(s) 1.14 -3.16 -0.05; Ru(s) 2.81 -0.77 -0.07"}}, "doubts": ["Some of these results are doubtful; see the notes after them."], "notes_on_the_results": {"doubts": ["On a rigid slab the saddle has no imaginary mode, so its lowest one is left out of the rates."]}, "run_times": ["a search for a fragment's poses with the learned potential PET-MAD (68 atoms): 357 s on 16 vCPUs (AMD EPYC).", "a search for a step's saddles with the learned potential PET-MAD (68 atoms): 821 s on 16 vCPUs (AMD EPYC).", "rev-vdW-DF2 search for a saddle and its ends in our DFT code, with the learned potential PET-MAD choosing the steps, 2 runs (68 atoms): 163 to 371 s each on 16 vCPUs (AMD EPYC).", "rev-vdW-DF2 relaxation of a slab in our DFT code (64 atoms): 22 s on 16 vCPUs (AMD EPYC).", "rev-vdW-DF2 single point on a slab in our DFT code, with a search for lower electronic states, 3 runs (64 to 68 atoms): 13 to 233 s each on 16 vCPUs (AMD EPYC).", "r²SCAN+rVV10 single point on a slab in our DFT code, with a search for lower electronic states, 2 runs (64 to 68 atoms): 57 to 107 s each on 16 vCPUs (AMD EPYC).", "optB88-vdW single point on a slab in our DFT code, with a search for lower electronic states, 2 runs (64 to 68 atoms): 25 to 49 s each on 16 vCPUs (AMD EPYC, Intel Xeon).", "RPBE single point on a slab in our DFT code, with a search for lower electronic states, 2 runs (64 to 68 atoms): 15 to 25 s each on 16 vCPUs (AMD EPYC).", "searches for saddles and their ends with a learned potential, and not DFT (68 atoms): 6 s on one shared H100.", "rev-vdW-DF2 force constants of an adsorbate by finite differences in our DFT code (68 atoms): 241 s on 16 vCPUs (AMD EPYC)."]}